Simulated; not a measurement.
{"formula": "MoFe4Rh", "space_group": "F-43m", "property": "plasma frequency and Fermi velocity", "method": {"name": "r²SCAN", "program": "The DFT code and BoltzTraP2 26.3.1", "known_error": "In our tests on 28 metals, its plasma frequencies missed the measured ones by 13% in the median and were mostly too high, most of all in the magnets Fe and FeSn, at 1.7 and 2.6 times the measured."}, "notes": ["BoltzTraP2 interpolated the bands from 220 irreducible k-points. The sums over the Fermi surface are at 300 K, without spin–orbit coupling. The plasma frequency is Drude's, unscreened. All electrons are taken to have one mean free path λ, which isn't calculated. Correlations that make electrons heavier are left out.", "These are the figures of the magnetic order that is given, and can change much with that order.", "The remaining notes are on the crystal's structure and ground state.", "r²SCAN puts the magnetic metals Cr, Fe and Co too low in energy beside many of their compounds, so one that has been made can seem unstable, most of all where that element is among its competing phases.", "r²SCAN can give a metal moments that are too large, or that the real one lacks, and can choose the wrong order."], "values": {"plasma_frequency_eV": 3.14, "rms_fermi_velocity_1e5_m_per_s": 2.47, "resistivity_times_mean_free_path_1e-16_ohm_m2": 13.7, "spin_polarisation_of_current_percent": 1}, "structure": {"cell": {"a": 6.713}, "sites": [["Mo", "4a", 0, 0, 0], ["Fe", "16e", 0.6254, 0.6254, 0.6254], ["Rh", "4c", 0.25, 0.25, 0.25]], "relaxed_in": "r²SCAN", "starting_structure": "a calculated one from the Alexandria database"}, "ground_state": {"method": "r²SCAN", "program": "dft", "energy_above_hull_meV_per_atom": 173, "magnetic_order": "ferrimagnetic"}, "notes_on_the_results": {"notes": ["The mean plasma frequency is 2.23 eV for the majority spin and 2.21 eV for the minority spin, which add in squares. In these sums the two spins have 0.20 and 0.58 states per eV and atom, with root-mean-square velocities of 3.46 and 2.02 × 10⁵ m/s. With one relaxation time, the current's spin polarisation is 1%, in favour of the majority spin."]}, "run_times": {"this_property": ["r²SCAN single point with band energies, 2 runs (6 atoms, 11×11×11 k-mesh, spin-polarised): 23 s (bands at 45 k-points) and 28 s (bands at 104 k-points) on 4 vCPUs (AMD EPYC).", "r²SCAN single point with band energies, 3 runs (6 atoms, 11×11×11 k-mesh, spin-polarised): from 14 s (bands at 220 k-points) to 19 s (bands at 320 k-points) on 16 vCPUs (AMD EPYC), summing to 50 s.", "BoltzTraP2, band interpolation and Boltzmann transport, 3 runs (6 atoms, 12 bands): from 9 s (220 irreducible k-points) to 11 s (104 irreducible k-points) on 4 vCPUs (AMD EPYC), summing to 30 s.", "Together these used 19 vCPU-minutes."]}}